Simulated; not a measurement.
{"series": "Ru(cyclo[C(CHCH3)CHCHCHCH])*, on the clean faces of conductors", "what_changes": "the face", "about": "These values are gathered from the members' own records, and the series may have further members that aren't given here. A pair of members is compared in the methods that have both. The methods disagree on it if two put it in opposite orders, each by more than any stated margin, and it's otherwise too close to tell if one is within that margin. Signs are counted likewise. A percentage is null where the mean size is within the margin. Agreement between methods doesn't show that they're right.", "quantities": [{"quantity": "the energy of Ru(solid) + 7 CH4(g) → Ru(cyclo[C(CHCH3)CHCHCHCH])* + 10 H2(g), in eV", "methods_and_checks": ["Plane-wave PAW DFT. rev-vdW-DF2 made the structures and vibrations, from starts that learned potentials proposed, and r²SCAN+rVV10, optB88-vdW and RPBE are single points on those structures. optB88-vdW is close kin to rev-vdW-DF2, so their agreement shows little, and RPBE has no dispersion, so it binds large fragments too weakly. A star marks what is adsorbed. Each fragment is alone in its cell on a clean face, where a film that grows is crowded and rough. Energies are electronic, with no zero-point energy unless they say so. Against 9 binding energies of H, O and small molecules on Ru, Rh and Ir, derived from measurements, the mean absolute error was 0.33 eV (29% of the mean size) in rev-vdW-DF2, 0.49 (43%) in r²SCAN+rVV10, 0.33 (29%) in optB88-vdW and 0.29 (25%) in RPBE. In rev-vdW-DF2, all of them were too strong. RPBE's error is mostly that of NH₃ and two alkanes, which it binds too weakly or not at all. In rev-vdW-DF2, 7 differences between them of over 0.2 eV (0.61 on average) were 25% off, and 100% had the right sign. So rev-vdW-DF2 missed our pass mark (0.2 eV and 25%, with differences under 50% off and 85% right in sign). Trends between faces are barely tested. No measured case had a halogen, a precursor or a large ligand, or was on Mo or a compound. In all 26 whole reactions that were checked against tabulated enthalpies (of metal halides, carbonyls and RuO₄), all four methods put the way from the gaseous precursor to the film too far uphill, by a mean 1.6 to 1.9 eV a molecule (47% to 57% of the mean size). Their spread doesn't show this error, and how it's shared among the steps is unknown."], "members": [{"member": "CsCl-type RuSi(110)", "rev-vdW-DF2": 7.0, "r²SCAN+rVV10": 7.77, "optB88-vdW": 6.99, "RPBE": 9.03}, {"member": "Ru(0001)", "note": "It has a ring that lies on the slab, and holds its Ru by only one carbon, so it's well on the way to splitting.", "rev-vdW-DF2": 6.34, "r²SCAN+rVV10": 7.0, "optB88-vdW": 6.42, "RPBE": 9.09}, {"member": "Ru(10-11)", "note": "It has a ring that lies on the slab, and holds its Ru by only one carbon, so it's well on the way to splitting.", "rev-vdW-DF2": 5.4, "r²SCAN+rVV10": 6.01, "optB88-vdW": 5.44, "RPBE": 7.86}, {"member": "RuAl(100)", "rev-vdW-DF2": 6.59, "r²SCAN+rVV10": 7.75, "optB88-vdW": 6.44, "RPBE": 8.2}], "agreement": {"margin": 0.05, "all methods but RPBE": {"on_each_member's_sign": {"agree": 4, "disagree": 0}, "on_each_pair's_order": {"agree": 4, "disagree": 0, "too_close_to_tell": 2}}, "all methods": {"on_each_member's_sign": {"agree": 4, "disagree": 0}, "on_each_pair's_order": {"agree": 3, "disagree": 2, "too_close_to_tell": 1}}, "r²SCAN+rVV10 against rev-vdW-DF2": {"on_each_member's_sign": {"agree": 4, "disagree": 0}, "on_each_pair's_order": {"agree": 5, "disagree": 0, "too_close_to_tell": 1}, "mean_difference": 0.8, "mean_absolute_difference_as_percent_of_the_mean_size": 12.6, "mean_absolute_difference_in_changes_between_members_as_percent_of_their_mean_size": 34.9}, "optB88-vdW against rev-vdW-DF2": {"on_each_member's_sign": {"agree": 4, "disagree": 0}, "on_each_pair's_order": {"agree": 5, "disagree": 0, "too_close_to_tell": 1}, "mean_difference": -0.01, "mean_absolute_difference_as_percent_of_the_mean_size": 1.1, "mean_absolute_difference_in_changes_between_members_as_percent_of_their_mean_size": 14.7}, "RPBE against rev-vdW-DF2": {"on_each_member's_sign": {"agree": 4, "disagree": 0}, "on_each_pair's_order": {"agree": 4, "disagree": 2}, "mean_difference": 2.21, "mean_absolute_difference_as_percent_of_the_mean_size": 34.9, "mean_absolute_difference_in_changes_between_members_as_percent_of_their_mean_size": 76.2}}}]}